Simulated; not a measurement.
{"formula": "CaPdAu11", "space_group": "C2/m", "property": "relaxed structure and formation energy", "method": {"name": "r²SCAN", "program": "dft", "known_error": "On alloys and other crystals with few anions or none in our tests, it missed measured formation enthalpies by 0.05 eV per atom and volumes by 1.5% on average. Its competing phases and elements may have used any of our builds. Put on one zero, their energies agreed within 0.13 meV per atom in nine of ten, but about one magnetic run in fifty ended in another state."}, "notes": ["A learned potential took the relaxation's first steps, and DFT finished it. No distortion of lower symmetry was looked for, except any that an order of spins or orbitals brings, so the crystal may be unstable against one.", "The values with spin–orbit coupling rest on a further run, with no atom moved. All the others leave it out.", "The hull is built from a list of measured and predicted phases of these elements, in the same method. Most of those were relaxed by a learned potential and then loosely by DFT, which in a few left the potential's cell as it was.", "In our tests the cohesive energies of 22 transition metals missed by 0.4 eV per atom on average, and a compound carries its elements' errors in proportion.", "The states at the Fermi level are averaged over about 0.1 eV.", "A label such as Au1 counts that element's sites, in the structure's order.", "The formation energy is relative to fcc Ca, fcc Pd (ferromagnetic in r²SCAN, unlike the real metal; the moments lower that metal by about 10 meV per Pd atom) and fcc Au.", "Our list of phases has no other structure of this formula, so none was compared."], "structure": {"cell": {"a": 5.689, "b": 13.261, "c": 7.07, "beta": 112.57}, "sites": [["Ca", "2a", 0, 0, 0], ["Pd", "2c", 0, 0, 0.5], ["Au", "2d", 0, 0.5, 0.5], ["Au", "4e", 0.25, 0.25, 0], ["Au", "8j", 0.1115, 0.3926, 0.2172], ["Au", "8j", 0.16, 0.1702, 0.3479]], "relaxed_in": "r²SCAN", "before_relaxation": {"source": "a calculated one from the Alexandria database", "space_group": "C2/m", "cell": {"a": 5.623, "b": 13.476, "c": 7.202, "beta": 111.89}, "sites": [["Ca", "2a", 0, 0, 0], ["Pd", "2c", 0, 0, 0.5], ["Au", "2d", 0, 0.5, 0.5], ["Au", "4e", 0.25, 0.25, 0], ["Au", "8j", 0.1106, 0.3934, 0.2154], ["Au", "8j", 0.1618, 0.1712, 0.3504]]}}, "values": {"formation_energy_eV_per_atom": -0.211, "energy_above_hull_meV_per_atom": 28, "cohesive_energy_eV_per_atom": 3.58, "band_gap_eV": 0.0, "states_at_fermi_level_per_eV_per_atom": 0.27, "unenhanced_sommerfeld_coefficient_mJ_per_K2_per_mol_of_atoms": 0.64, "density_g_per_cm3": 15.6, "volume_Å3_per_atom": 18.94, "magnetic_order": "none", "formation_energy_with_spin_orbit_eV_per_atom": -0.21, "band_gap_with_spin_orbit_eV": 0.0, "states_at_fermi_level_with_spin_orbit_per_eV_per_atom": 0.28, "dimensions_of_bonding": 3, "is_polar": false, "nearest_neighbours_Å": {"Au–Au": 2.72, "Pd–Au": 2.74, "Ca–Au": 3.2}, "neighbours": {"Ca": "18 Au at 3.20 to 3.61 Å and 2 Pd at 3.54 Å", "Pd": "10 Au (4 at 2.74, 4 at 2.80 and 2 at 2.84 Å) and 2 Ca at 3.54 Å [icosahedron]", "Au1": "8 Au (4 at 2.72 and 4 at 2.90 Å), 2 Pd at 2.84 Å and 2 Ca at 3.59 Å [icosahedron]", "Au2": "10 Au at 2.74 to 2.90 Å and 2 Ca at 3.61 Å [icosahedron]", "Au3": "9 Au at 2.72 to 3.16 Å, 1 Pd at 2.74 Å and 2 Ca at 3.45 and 3.52 Å", "Au4": "1 Pd at 2.80 Å, 12 Au at 2.86 to 3.63 Å and 1 Ca at 3.20 Å"}, "lowest_mixture_of_other_formulas": [{"formula": "CaAu6", "space_group": "C2/c", "share_of_atoms": 0.538, "formation_energy_eV_per_atom": -0.388, "structure_is_from": "OQMD"}, {"formula": "PdAu5", "space_group": "Cmmm", "share_of_atoms": 0.462, "formation_energy_eV_per_atom": -0.064, "structure_is_from": "Alexandria"}], "energy_above_that_mixture_meV_per_atom": 28}, "notes_on_the_results": {"notes": ["The relaxed crystal is itself among the listed phases, one from Alexandria.", "No lower state came from starting with parallel spins."]}, "run_times": {"relaxation_and_ground_state": ["The learned potential PET-MAD, first guess at the structure, which DFT may not use (13 atoms): 9 s on 4 vCPUs (AMD EPYC).", "r²SCAN single point, 2 runs (13 atoms): 23 s (144 k-points, light settings) and 35 s (40 k-points, spin-polarised) on 4 vCPUs (Intel Xeon).", "r²SCAN single point, 3 runs (13 atoms): from 14 s to 16 s (both of those: 144 k-points, spin-polarised, light settings) on 16 vCPUs, summing to 44 s.", "r²SCAN relaxation (13 atoms, 192 k-points, 5 steps): 14 s on 16 vCPUs (AMD EPYC).", "r²SCAN single point with band energies (13 atoms, 240 k-points, bands at 294 k-points): 91 s on 16 vCPUs (Intel Xeon).", "r²SCAN single point with density of states (13 atoms, 80 k-points, 640-point k-mesh for the density of states): 16 s on 16 vCPUs (AMD EPYC).", "r²SCAN+SOC single point with density of states (13 atoms, 80 k-points, 640-point k-mesh for the density of states): 64 s on 16 vCPUs (Intel Xeon).", "Together these used 66 vCPU-minutes."]}}